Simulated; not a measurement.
{"formula": "SrAgMgF6", "space_group": "P4_2nm", "property": "lattice thermal conductivity", "of": {"temperature_K": 300}, "method": {"name": "harmonic phonons by finite displacements in r²SCAN", "program": "Our DFT code for the forces and phonopy 4.13 for the interpolation, with our own scripts for the force constants and sums", "known_error": "In our tests of r²SCAN, 11 of 136 crystals with a measured structure had an imaginary mode, and in 7 crystals whose lowest mode was at 20i to 73i cm⁻¹, VASP's lay within 9 cm⁻¹ of it."}, "notes": ["Its magnetic state has less symmetry than its space group, as has any distortion that comes with it, which can split modes, and where it makes two kinds of one named point, the softer is listed.", "The remaining notes are on the crystal's structure and ground state.", "r²SCAN can choose the wrong magnetic order, or give one to a crystal that really has none."], "caution": "Some of these results are doubtful; see the notes after them.", "structure": {"cell": {"a": 5.027, "c": 10.463}, "sites": [["Ag", "2a", 0, 0, 0], ["Sr", "2a", 0, 0, 0.3261], ["Mg", "2a", 0, 0, 0.6641], ["F", "4c", 0.1748, 0.1748, 0.8108], ["F", "4c", 0.204, 0.204, 0.5163], ["F", "4c", 0.2255, 0.2255, 0.154]], "relaxed_in": "r²SCAN", "starting_structure": "a calculated one from the Alexandria database"}, "values": {"conductivity_W_per_m_K": null}, "ground_state": {"method": "r²SCAN", "program": "our DFT code", "energy_above_hull_meV_per_atom": 119, "magnetic_order": "antiferromagnetic"}, "notes_on_the_results": {"notes": ["No conductivity was calculated, since the Boltzmann equation needs every phonon to be real.", "There are imaginary modes at 8 of the 8 wavevectors that were calculated. The lowest calculated mode is 105i cm⁻¹ at A. It has 90% of its kinetic energy on F. F moves furthest. So the crystal would distort at 0 K, unless zero-point motion prevents it. Heat can make such a structure stable, which harmonic phonons can't show.", "The remaining notes are on the crystal's structure and ground state.", "Without a U, the gap in r²SCAN of a compound with moments on an open d shell can be several times too narrow."]}, "run_times": {"this_property": ["Our DFT code, r²SCAN single point, 244 runs (spin-polarised): from 49 s (36 atoms, 96 k-points) to 5.2 min (72 atoms, 48 k-points) on 16 vCPUs, summing to 9.9 h.", "Our DFT code, PBEsol+U single point, 3 runs (36 atoms, spin-polarised): from 16 s (24 k-points) to 73 s (72 k-points) on 16 vCPUs (Intel Xeon), summing to 2.1 min.", "Our DFT code, PBEsol+U search for the lowest filling of the orbitals (36 atoms, 4 k-points, spin-polarised, light settings): 2.1 min on 4 vCPUs (Intel Xeon).", "Our DFT code, PBEsol+U relaxation (36 atoms, 24 k-points, spin-polarised, 5 steps): 48 s on 16 vCPUs (Intel Xeon).", "Our DFT code, PBEsol+U single point with band energies, 2 runs (36 atoms, 72 k-points, spin-polarised): 2.1 min (bands at 75 k-points) and 2.4 min (bands at 57 k-points) on 16 vCPUs (Intel Xeon).", "Our DFT code, PBEsol+U DFPT permittivity and Born charges with their ground state (36 atoms, 54 k-points, further k-points of its own for the field's response, spin-polarised): 2.8 min on 16 vCPUs (Intel Xeon).", "phonopy, phonon spectrum and thermal properties from given force constants (18 atoms): 6 s on 4 vCPUs (AMD EPYC).", "phonopy, phonon density of states from given force constants (18 atoms): 3 s on 4 vCPUs (AMD EPYC).", "Together these used 161 vCPU-hours."]}}